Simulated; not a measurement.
{"material": "amorphous SiO₂/largely crystalline HfO₂ with an oxide layer of 75% Sn and 25% Na", "family": "dipole layers between amorphous silica and largely crystalline hafnia", "design": {"dopant": "Na", "codopant": "Sn", "share": 75}, "added_cations_1e14_per_cm2": {"Na": 1.81, "Sn": 5.44}, "method": "Learned potentials made this structure. NEP89 quenched the two films, and PET-MAD relaxed them, and then, with every mass set to 25 u, melted the middle of the stack at 5000 K, held it at 3200 K for 4.5 ps, cooled it to 1400 K in 9 ps and then to 100 K, and relaxed it. r²SCAN at 500 eV (PAW, Γ point, dipole correction) then relaxed it for up to 12 steps, towards 0.12 eV/Å. Atoms tagged 0 stayed where the potentials put them, and those tagged 2 moved as one body. The undoped stacks' and crystalline oxides' values were calculated beforehand in the DFT code, with the same PAW files. A threshold shift is the vacuum step of a blank, which is the same stack with a layer of HfO₂, less this stack's.", "check_against_measurements": "This method missed its check: for six elements, differences between mean shifts were 0.32 V off, where 0.25 was allowed and predicting no change gives 0.44. That supports a large change's direction, and not its size. The other quantities are unchecked. No measured shift was compared for Na. No measured shift was compared for Sn.", "limits": "There is no silicon channel, gate metal or fixed charge, and the layer was put at the interface by hand. The potentials have no explicit long-range electrostatics. PET-MAD's energies favour large dipoles more than r²SCAN's do, so it probably exaggerates differences between layers. The slab's free faces can set its gap. The melt's height is fixed by an assumed volume for each oxide, which the added thickness mostly repeats.", "note": "This is one small glass. Its step scatters from glass to glass by 0.6 to 1.2 V, depending on the layer, so only the mean of many is a prediction. A state's shares are as the DFT code divides it among the atoms, and another division would give other shares.", "zero_of_the_shifts": "The blank only adds HfO₂ to HfO₂, which should shift nothing, yet its vacuum step lies 0.26 ± 0.05 V from that of the stack with no layer, for an unknown cause. So the zero of these shifts is unsure by about that much, and those from the blank were mostly more negative than the measured ones.", "threshold_shift_of_all_cells_V": {"mean": -0.454, "standard_error": 0.077, "cells": 123, "mean_from_the_stack_with_no_layer": -0.196}, "left_out_of_the_mean_because": "the gap was under 0.2 eV", "r2SCAN": {"vacuum_step_hafnia_less_silica_eV": -1.641, "slab_gap_eV": 0.014, "highest_filled_state_shares": {"O": 0.96, "Si": 0.04, "Hf": 0.0, "Na": 0.0, "Sn": 0.0}, "lowest_empty_state_shares": {"O": 0.94, "Si": 0.0, "Hf": 0.04, "Na": 0.0, "Sn": 0.02}, "threshold_shift_V": -0.019, "largest_force_left_eV_per_angstrom": 0.119, "dopants": {"Na": {"effective_coordination_number": 4.91, "oxygen_bond_angstrom": 2.388, "share_of_its_oxygens_on_Si": 0.17, "share_of_its_oxygens_on_Hf": 0.67}, "Sn": {"effective_coordination_number": 4.56, "oxygen_bond_angstrom": 2.031, "share_of_its_oxygens_on_Si": 0.2, "share_of_its_oxygens_on_Hf": 0.7}}, "Si_O_Si_bridges": 45, "oxygens_on_one_Si": 6, "O_O_bonds": 0}, "structure_from_the_learned_potentials": {"cell_angstrom": [10.5, 10.5, 29.0], "elements": "O O O O O O Si O O O O Si O Si O O O O O O Si Si O O O Si O O Si Si O O Si O O O Si Si O O O Si O Si O Si O O O O O Si Si Si O O Si Si O Si O Si O Si O O O Si O O O Si O Hf Hf O O Hf O Hf Hf O O Hf O O Hf O O O O O Hf Hf Hf O O O O O O Hf O Hf O O O Hf O Hf O Hf Hf Hf O O Hf O O O O O O Hf O O O O O O O O Hf O O O Hf Hf O O Hf Hf O O O O O Na O Na Sn O Sn Sn Sn O Sn O Sn O O O O O O", "tags": "011100101001001010101011100101000010110010110100011001110010010011011101122211221122222221111111222122221222111221111121211112221121122121222111111111111111111111111", "positions_angstrom": [[5.513, 0.102, 5.533], [9.714, 0.779, 9.952], [10.364, 6.436, 12.091], [6.27, 6.774, 10.135], [1.048, 9.253, 6.296], [4.401, 6.578, 8.421], [4.337, 3.589, 9.688], [0.268, 1.223, 5.492], [3.166, 1.044, 12.653], [9.171, 1.807, 7.478], [7.974, 6.078, 5.363], [4.515, 1.942, 12.356], [6.774, 4.021, 6.342], [9.333, 6.546, 8.105], [8.337, 0.368, 12.317], [2.059, 8.61, 8.61], [9.675, 8.919, 11.093], [5.366, 3.629, 8.423], [9.288, 6.692, 9.733], [2.837, 3.448, 8.983], [5.182, 7.662, 9.317], [8.251, 4.642, 6.142], [4.459, 4.961, 10.591], [8.0, 7.258, 12.183], [5.81, 1.103, 12.84], [6.03, 10.327, 8.547], [4.247, 4.987, 6.379], [6.402, 0.101, 10.058], [10.263, 1.562, 8.63], [2.561, 8.7, 10.128], [8.074, 7.434, 7.55], [4.642, 2.486, 6.124], [9.298, 1.867, 5.858], [9.106, 3.44, 5.42], [0.44, 0.428, 12.285], [2.879, 0.58, 6.032], [7.068, 0.206, 13.33], [1.424, 6.144, 11.601], [4.71, 0.629, 8.006], [7.489, 8.835, 5.437], [2.102, 3.389, 16.3], [4.408, 0.924, 6.416], [1.76, 7.563, 10.919], [1.888, 0.868, 11.669], [7.22, 0.104, 7.493], [5.698, 5.766, 11.288], [5.75, 8.758, 8.31], [9.016, 5.047, 7.531], [2.831, 7.26, 6.476], [1.671, 2.345, 11.052], [2.255, 10.198, 10.62], [1.318, 0.357, 6.412], [1.547, 7.996, 7.202], [1.502, 3.473, 9.91], [2.486, 5.82, 12.72], [1.273, 4.938, 10.523], [7.268, 7.373, 6.117], [4.265, 6.544, 6.799], [6.644, 9.118, 13.464], [5.257, 3.793, 6.811], [1.049, 0.831, 7.949], [6.749, 7.54, 13.184], [5.643, 7.14, 6.157], [7.098, 10.354, 5.881], [4.573, 2.398, 10.786], [4.131, 8.381, 10.315], [0.276, 7.023, 7.485], [9.612, 0.013, 11.391], [6.609, 4.699, 12.072], [0.204, 3.062, 9.069], [8.124, 0.929, 5.22], [9.305, 7.357, 11.226], [7.429, 2.322, 17.92], [0.403, 1.907, 23.35], [0.404, 7.162, 23.348], [5.656, 3.06, 23.772], [1.775, 8.945, 16.057], [5.502, 3.457, 18.216], [9.157, 8.312, 23.773], [9.154, 9.747, 22.244], [0.373, 0.879, 19.695], [2.211, 2.001, 19.93], [2.148, 8.31, 23.774], [7.403, 7.163, 23.353], [7.403, 0.658, 21.763], [3.903, 0.658, 21.761], [2.154, 4.496, 22.251], [5.654, 8.311, 23.78], [9.154, 5.869, 23.722], [5.79, 4.729, 19.937], [9.166, 8.233, 16.017], [4.386, 5.355, 14.939], [5.571, 8.804, 18.519], [2.224, 8.744, 18.434], [7.403, 0.818, 19.61], [9.114, 7.198, 19.675], [7.407, 3.384, 21.957], [3.903, 5.909, 21.766], [0.406, 5.9, 21.769], [7.09, 10.081, 18.105], [0.405, 3.375, 21.959], [3.903, 7.16, 23.353], [5.65, 0.62, 23.718], [2.152, 9.745, 22.243], [9.074, 2.033, 19.889], [0.403, 8.624, 21.95], [2.156, 5.867, 23.723], [5.655, 4.5, 22.247], [6.907, 7.394, 17.751], [3.918, 0.925, 19.644], [6.92, 6.564, 14.541], [5.653, 9.748, 22.249], [9.157, 4.498, 22.25], [7.418, 6.186, 19.583], [3.895, 7.572, 18.115], [0.44, 2.352, 18.282], [2.216, 3.455, 18.405], [5.605, 10.003, 20.18], [2.151, 3.057, 23.779], [9.394, 2.922, 16.367], [3.904, 3.383, 21.962], [0.324, 4.803, 17.993], [0.662, 10.24, 18.01], [3.901, 6.176, 19.62], [2.103, 4.756, 20.063], [9.152, 0.617, 23.717], [3.904, 8.631, 21.964], [0.403, 0.651, 21.765], [2.133, 7.284, 19.916], [9.176, 10.095, 20.137], [7.402, 5.91, 21.769], [1.642, 5.891, 15.575], [5.928, 4.514, 14.048], [9.154, 3.059, 23.776], [5.652, 5.869, 23.721], [3.906, 10.052, 18.152], [7.404, 1.914, 23.346], [0.36, 6.184, 19.586], [7.403, 8.632, 21.962], [2.152, 0.615, 23.715], [3.902, 1.91, 23.347], [9.199, 3.442, 18.48], [2.132, 9.965, 20.112], [7.499, 0.666, 14.836], [3.888, 2.275, 18.057], [0.903, 3.817, 13.934], [9.141, 4.72, 20.105], [9.104, 8.933, 18.214], [5.69, 7.313, 19.948], [9.247, 4.405, 12.845], [0.487, 7.408, 15.953], [9.576, 5.749, 15.473], [0.332, 4.198, 15.827], [0.94, 0.365, 16.05], [7.545, 2.388, 15.795], [0.652, 7.45, 17.952], [2.723, 4.63, 14.301], [3.902, 4.786, 18.176], [7.962, 6.591, 16.298], [5.879, 3.461, 16.115], [5.689, 2.022, 19.749], [7.808, 5.049, 17.802], [7.696, 3.597, 14.238], [4.385, 3.272, 13.324], [5.411, 6.846, 12.534]]}, "structure_after_r2SCAN": {"cell_angstrom": [10.5, 10.5, 29.0], "elements": "O O O O O O Si O O O O Si O Si O O O O O O Si Si O O O Si O O Si Si O O Si O O O Si Si O O O Si O Si O Si O O O O O Si Si Si O O Si Si O Si O Si O Si O O O Si O O O Si O Hf Hf O O Hf O Hf Hf O O Hf O O Hf O O O O O Hf Hf Hf O O O O O O Hf O Hf O O O Hf O Hf O Hf Hf Hf O O Hf O O O O O O Hf O O O O O O O O Hf O O O Hf Hf O O Hf Hf O O O O O Na O Na Sn O Sn Sn Sn O Sn O Sn O O O O O O", "tags": "011100101001001010101011100101000010110010110100011001110010010011011101122211221122222221111111222122221222111221111121211112221121122121222111111111111111111111111", "positions_angstrom": [[5.513, 0.102, 5.533], [9.723, 0.761, 9.942], [10.435, 6.431, 12.1], [6.294, 6.748, 10.077], [1.048, 9.253, 6.296], [4.401, 6.578, 8.421], [4.337, 3.55, 9.669], [0.268, 1.223, 5.492], [3.191, 1.018, 12.635], [9.171, 1.807, 7.478], [7.974, 6.078, 5.363], [4.554, 1.868, 12.288], [6.774, 4.021, 6.342], [9.333, 6.546, 8.105], [8.344, 0.26, 12.239], [2.059, 8.61, 8.61], [9.784, 8.887, 11.055], [5.366, 3.629, 8.423], [9.322, 6.656, 9.729], [2.837, 3.448, 8.983], [5.186, 7.65, 9.311], [8.251, 4.642, 6.142], [4.478, 4.906, 10.585], [8.05, 7.258, 12.102], [5.837, 1.014, 12.767], [6.03, 10.327, 8.547], [4.247, 4.987, 6.379], [6.398, 0.074, 10.074], [10.263, 1.562, 8.63], [2.582, 8.7, 10.116], [8.074, 7.434, 7.55], [4.642, 2.486, 6.124], [9.298, 1.867, 5.858], [9.106, 3.44, 5.42], [0.464, 0.417, 12.278], [2.879, 0.58, 6.032], [7.084, 0.097, 13.251], [1.491, 6.134, 11.588], [4.71, 0.629, 8.006], [7.489, 8.835, 5.437], [2.324, 3.287, 16.014], [4.408, 0.924, 6.416], [1.806, 7.557, 10.917], [1.907, 0.861, 11.649], [7.22, 0.104, 7.493], [5.754, 5.702, 11.205], [5.75, 8.758, 8.31], [9.016, 5.047, 7.531], [2.831, 7.26, 6.476], [1.694, 2.337, 11.044], [2.273, 10.2, 10.599], [1.318, 0.357, 6.412], [1.547, 7.996, 7.202], [1.507, 3.465, 9.906], [2.59, 5.808, 12.671], [1.287, 4.928, 10.523], [7.268, 7.373, 6.117], [4.265, 6.544, 6.799], [6.624, 9.027, 13.403], [5.257, 3.793, 6.811], [1.049, 0.831, 7.949], [6.798, 7.463, 13.1], [5.643, 7.14, 6.157], [7.098, 10.354, 5.881], [4.597, 2.318, 10.718], [4.159, 8.394, 10.311], [0.276, 7.023, 7.485], [9.662, -0.032, 11.362], [6.721, 4.643, 11.923], [0.195, 3.059, 9.086], [8.124, 0.929, 5.22], [9.388, 7.336, 11.204], [7.648, 2.208, 17.682], [0.621, 1.776, 23.06], [0.622, 7.031, 23.059], [5.874, 2.929, 23.482], [1.992, 8.804, 15.725], [5.702, 3.341, 17.972], [9.375, 8.18, 23.483], [9.372, 9.616, 21.955], [0.651, 0.758, 19.401], [2.435, 1.889, 19.659], [2.367, 8.178, 23.485], [7.621, 7.032, 23.064], [7.621, 0.527, 21.474], [4.121, 0.526, 21.472], [2.372, 4.365, 21.962], [5.872, 8.18, 23.491], [9.372, 5.738, 23.432], [6.023, 4.623, 19.649], [9.358, 8.102, 15.714], [4.556, 5.269, 14.837], [5.79, 8.682, 18.217], [2.451, 8.602, 18.126], [7.577, 0.699, 19.322], [9.342, 7.078, 19.445], [7.625, 3.253, 21.667], [4.122, 5.778, 21.477], [0.625, 5.769, 21.479], [7.3, 9.974, 17.809], [0.623, 3.244, 21.67], [4.121, 7.029, 23.063], [5.869, 0.489, 23.429], [2.371, 9.614, 21.954], [9.304, 1.882, 19.658], [0.622, 8.493, 21.66], [2.374, 5.736, 23.433], [5.873, 4.369, 21.958], [7.158, 7.276, 17.518], [4.135, 0.785, 19.358], [7.032, 6.448, 14.41], [5.871, 9.617, 21.96], [9.375, 4.367, 21.961], [7.613, 6.07, 19.322], [4.12, 7.432, 17.814], [0.661, 2.233, 18.015], [2.44, 3.334, 18.134], [5.821, 9.888, 19.876], [2.37, 2.926, 23.49], [9.608, 2.772, 16.108], [4.122, 3.252, 21.673], [0.524, 4.673, 17.716], [0.941, 10.145, 17.69], [4.124, 6.069, 19.343], [2.301, 4.645, 19.769], [9.371, 0.486, 23.427], [4.123, 8.5, 21.674], [0.621, 0.519, 21.476], [2.356, 7.173, 19.62], [9.394, 9.966, 19.806], [7.621, 5.779, 21.479], [1.823, 5.766, 15.393], [6.109, 4.437, 13.905], [9.372, 2.928, 23.487], [5.87, 5.738, 23.432], [4.116, 9.926, 17.848], [7.622, 1.783, 23.056], [0.6, 6.061, 19.302], [7.621, 8.5, 21.673], [2.37, 0.484, 23.426], [4.121, 1.779, 23.058], [9.417, 3.299, 18.223], [2.355, 9.845, 19.808], [7.538, 0.532, 14.749], [4.096, 2.144, 17.775], [1.087, 3.693, 13.708], [9.357, 4.6, 19.822], [9.321, 8.826, 17.879], [5.896, 7.21, 19.672], [9.416, 4.292, 12.626], [0.674, 7.3, 15.657], [9.745, 5.605, 15.18], [0.51, 4.095, 15.591], [1.345, 0.269, 15.762], [7.746, 2.282, 15.579], [0.83, 7.345, 17.667], [2.912, 4.498, 14.144], [4.113, 4.656, 17.92], [8.194, 6.459, 16.065], [6.094, 3.391, 15.906], [5.891, 1.908, 19.485], [8.053, 4.932, 17.539], [7.85, 3.448, 13.998], [4.487, 3.226, 13.221], [5.467, 6.744, 12.473]]}, "run_times": ["melt and quench of 2 cells with the learned potential PET-MAD, 64 runs (165 atoms): 2,116 to 9,102 s each on 4 vCPUs (AMD EPYC, Intel Xeon).", "r²SCAN relaxation, 128 runs (165 atoms): 138 to 1,027 s each on 16 vCPUs (AMD EPYC, Intel Xeon).", "HSE06 single point, 4 runs (165 atoms): 750 to 912 s each on 16 vCPUs (Intel Xeon)."]}